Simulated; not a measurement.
{"formula": "Hg2In2PaI6", "space_group": "C2/m", "property": "electric field gradients and quadrupole couplings", "method": {"name": "r²SCAN+rVV10", "program": "dft", "known_error": "These runs use the DFT code's usual PAW data, as the ground state did."}, "notes": ["The gradients are for atoms at rest. Vzz is the tensor's principal value of largest size. A coupling is the size of eQVzz/h, for the isotope's tabulated quadrupole moment Q (Stone, IAEA, INDC(NDS)-0833, 2021). A site's number counts its element's sites in the structure's order.", "Spin–orbit coupling is left out, which can move the gradients at and beside Hg, In, Pa and I. In our tests it moved some heavy elements' by next to nothing, and Bi's in Bi₂Se₃ by over half.", "We haven't compared a gradient at Hg with measurement, so the known error doesn't cover it.", "The gradients are those of the magnetic state, whose order, uneven filling of the orbitals or slight distortion can give a site a gradient or an asymmetry that the structure's symmetry forbids. Where it makes a site's atoms differ, the largest is given. An NQR line leaves out the hyperfine field of that order, which would split it.", "The remaining notes are on the crystal's structure and ground state.", "Few compounds of Pa have been made, so a missing competing phase is likelier than usual.", "A partly filled 5f shell has several states in r²SCAN, and a calculation can end in one that is up to 0.1 eV per atom above the lowest, with another gap and another ranking of the magnetic orders.", "r²SCAN puts the filled 5f levels of protactinium too high and the empty ones too low, so the real gap may be much wider than r²SCAN's, as it was by 1.5 to 2 eV in our tests of three dioxides.", "With spin–orbit coupling a gap in r²SCAN+rVV10 is usually too narrow, so it needn't be nearer the real one than the gap without.", "r²SCAN+rVV10 can choose the wrong magnetic order, or give one to a crystal that really has none."], "caution": "Some of these results are doubtful; see the notes after them.", "values": {"sites": {"Hg": {"Vzz_1e21_V_per_m2": -3.15, "asymmetry": 0.9, "Vzz_axis": "along b", "isotope": "201Hg", "quadrupole_coupling_size_MHz": 29.5, "highest_NQR_line_MHz": 16.6}, "In": {"Vzz_1e21_V_per_m2": 4.12, "asymmetry": 0.8, "isotope": "115In", "quadrupole_coupling_size_MHz": 76.8, "highest_NQR_line_MHz": 12.1}, "Pa": {"Vzz_1e21_V_per_m2": null}, "I1": {"Vzz_1e21_V_per_m2": -8.82, "asymmetry": 0.76, "isotope": "127I", "quadrupole_coupling_size_MHz": 147, "highest_NQR_line_MHz": 40.4}, "I2": {"Vzz_1e21_V_per_m2": -9.02, "asymmetry": 0.43, "isotope": "127I", "quadrupole_coupling_size_MHz": 150, "highest_NQR_line_MHz": 43.5}}}, "structure": {"cell": {"a": 7.605, "b": 16.209, "c": 8.729, "beta": 119.54}, "sites": [["Hg", "4g", 0, 0.1794, 0], ["In", "4h", 0, 0.3281, 0.5], ["Pa", "2c", 0, 0, 0.5], ["I", "4i", 0.2216, 0, 0.2889], ["I", "8j", 0.2737, 0.1337, 0.7404]], "relaxed_in": "r²SCAN+rVV10", "starting_structure": "a calculated one from the Alexandria database"}, "ground_state": {"method": "r²SCAN+rVV10", "program": "dft", "energy_above_hull_meV_per_atom": 97, "magnetic_order": "antiferromagnetic", "kind_of_order_is_decided_in_this_method": false}, "notes_on_the_results": {"notes": ["In 10²¹ V/m², Vzz comes out as −5.51 (asymmetry 0.74) at Pa. That isn't given as a value, since the f shell may be partly filled, and this calculation can't be relied on for which of its orbitals are filled.", "Where the asymmetry is near 1, Vzz's sign and axis say little.", "The remaining notes are on the crystal's structure and ground state.", "The crystal's relaxation moved far from the starting structure.", "The crystal's strongest bonds, judged by their lengths, formed layers before its relaxation, and now form a three-dimensional network.", "The ground state's moments on protactinium are the spins alone, without the orbital moments that spin–orbit coupling brings. The real moments on protactinium, and their order, may be quite different, or they may vanish.", "The magnetic order is undecided, since the lowest states are too close to rank with confidence. The spins lie 7.6 Å or more apart and hardly couple, so they would be paramagnetic at all but the lowest temperatures.", "The ground state's band edges weren't searched for again with spin–orbit coupling, so its gap with that may be too wide."]}, "run_times": {"this_property": ["r²SCAN+rVV10 single point with electric field gradients (22 atoms, 48 k-points, spin-polarised): 58 s on 16 vCPUs (Intel Xeon)."]}}